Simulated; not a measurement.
{"formula": "RhIrPt", "space_group": "P4/nmm", "property": "Mössbauer parameters", "of": {"nucleus": "193Ir"}, "method": {"name": "r²SCAN", "program": "dft", "known_error": "These runs use's own PAW data, which differ from the ground state's."}, "notes": ["Spin–orbit coupling is left out, which can move the gradients at and beside Ir and Pt. In our tests it moved some heavy elements' by next to nothing, and Bi's in Bi₂Se₃ by over half.", "The line was fitted to shifts from −2.26 to +0.26 mm/s, so one outside that range may be further off."], "values": {"sites": {"Ir": {"isomer_shift_mm_per_s": 0.31, "quadrupole_splitting_mm_per_s": -0.21, "Vzz_1e21_V_per_m2": -1.34, "asymmetry": 0, "Vzz_axis": "along c"}}}, "structure": {"origin_choice": 2, "cell": {"a": 2.721, "c": 11.663}, "sites": [["Rh", "2c", 0.25, 0.25, 0.2423], ["Ir", "2c", 0.25, 0.25, 0.9184], ["Pt", "2c", 0.25, 0.25, 0.5887]], "relaxed_in": "r²SCAN", "starting_structure": "a calculated one from the Alexandria database"}, "ground_state": {"method": "r²SCAN", "program": "dft", "energy_above_hull_meV_per_atom": 3, "magnetic_order": "none"}, "notes_on_the_results": {"notes": ["The parameters are for atoms at rest. Velocities are for the γ ray of 73 keV. The splitting has the sign of eQVzz, for the ground level's tabulated quadrupole moment Q of +751 mb (Stone, IAEA, INDC(NDS)-0833, 2021).", "By Löwdin's projections in the DFT code, Ir's d orbitals hold 7.82 electrons, and dxy + dx²−y² − (dxz + dyz)/2 − dz² is −0.01, with z along the axis of Vzz. These counts move charge from anions to cations, so they compare only between sites with like neighbours, and to about 0.03 electron. A positive imbalance makes Vzz more positive, but uneven p orbitals, which aren't counted, often outweigh it.", "The isomer shift is against Ir metal, from the density at the nucleus by a straight line that is fitted to the measured shifts of 7 sites. So few sites make the known error itself unsure, and five of them are complex ions, which we calculated in salts of our own choice."]}, "run_times": {"this_property": ["r²SCAN single point with electric field gradients (6 atoms, 4,410 k-points): 66 s on 4 vCPUs (Intel Xeon).", "r²SCAN single point with electric field gradients on a coarser k-mesh as a check (6 atoms, 2,166 k-points): 39 s on 4 vCPUs (Intel Xeon).", "r²SCAN single point (6 atoms, 972 k-points): 22 s on 4 vCPUs (AMD EPYC).", "Together these used 8.5 vCPU-minutes."]}}